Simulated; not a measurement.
{"formula": "MgSc2Br6", "space_group": "C2/m", "property": "refractive index and optical absorption", "method": {"name": "r²SCAN+rVV10 by independent particles, moved to HSE06's gap, without excitons, local fields, phonons or spin–orbit coupling", "program": "dft", "known_error": "We have no test on magnets, and in our tests on 54 other crystals with direct gaps over 1.2 eV, it missed the refractive index measured below the gap by 3% on average."}, "notes": ["The onsets share the error of HSE06's gap. We have no test on such magnets, and in our tests on 44 magnetic insulators of 3d metals HSE06 missed the measured gap by 0.7 eV on average.", "The remaining notes are on the crystal's structure and ground state.", "Without a U, the gap in r²SCAN+rVV10 of a compound with moments on an open d shell can be several times too narrow.", "r²SCAN+rVV10 can choose the wrong magnetic order, or give one to a crystal that really has none."], "caution": "Some of these results are doubtful; see the notes after them.", "values": {"refractive_index_at_long_wavelengths": 2.6, "electronic_permittivity": 6.73, "refractive_index_at_589_nm": 2.27, "refractive_index_at_589_nm_by_polarisation": {"at 25° from a": 2.03, "along b": 2.06, "at 43° from c": 2.66}, "birefringence_at_long_wavelengths": 1.202, "birefringence_at_589_nm": 0.629, "abbe_number": null, "onset_of_direct_absorption_at_1_per_μm_eV": 0.94, "onset_above_band_gap_eV": 0.12, "onset_of_direct_absorption_at_10_per_μm_eV": 0.99, "direct_absorption_at_589_nm_per_μm": 5.7, "efficiency_of_an_ideal_solar_cell_0.5_μm_thick_by_direct_absorption_percent": 25.1}, "structure": {"cell": {"a": 14.5, "b": 3.752, "c": 9.26, "beta": 108.41}, "sites": [["Mg", "2a", 0, 0, 0], ["Sc", "4i", 0.317, 0, 0.639], ["Br", "4i", 0.0367, 0, 0.3028], ["Br", "4i", 0.3172, 0, 0.3462], ["Br", "4i", 0.3654, 0, 0.9616]], "relaxed_in": "r²SCAN+rVV10", "starting_structure": "a calculated one from the Alexandria database"}, "ground_state": {"method": "r²SCAN+rVV10", "program": "dft", "energy_above_hull_meV_per_atom": 9, "magnetic_order": "antiferromagnetic", "kind_of_order_is_decided_in_this_method": false}, "notes_on_the_results": {"notes": ["Every transition is moved up by 0.47 eV, which makes the least direct gap 0.82 eV, as in HSE06. That is also its band gap, to within 0.02 eV.", "The transition across r²SCAN+rVV10's least direct gap is forbidden or nearly so: its Kane energy 2|p|²/m is under 0.01 eV. No transition at that point up to 3.0 eV higher has a mean Kane energy of 1 eV.", "Some polarisation reaches 1 per μm at 0.82 eV, and each has done so by 1.62 eV. But they don't all reach it at once until 1.87 eV.", "Up to 8 eV, the mean ε₂, smoothed by 0.1 eV, has peaks of 9.8 at 1.1 eV, 2.3 at 1.7 eV, 4.2 at 2.6 eV and 5.0 at 7.2 eV.", "Light of 589 nm lies above the direct gap, so the index there is the real part of a complex one, which we haven't tested and which can change fast with the wavelength. The mean index rises by 0.0637 from 656 to 486 nm, for an Abbe number of 20.0, which doesn't count, since the crystal absorbs at or near those wavelengths.", "Sunlight (AM1.5G) offers 53.6 mA/cm² above the band gap of 0.81 eV, of which a film 500 nm thick on a mirror, with no reflection at its front, absorbs 51.6. With only the radiative loss of a perfect absorber with that gap, a film's efficiency would be 25.1%. That is as uncertain as the absorption near the edge.", "The shift exceeds the gap that it corrects, so the strength of the absorption near the edge is uncertain. Where that absorption is strong, the index is uncertain too, even at long wavelengths. In a magnet one shift for all transitions is crude, and those within an ion's own shell, which colour many such crystals, are missing. Local fields would lower the index and the absorption most for light polarised perpendicular to its layers. In our tests on four layered semiconductors, that index less the one within the layers was 0.2 to 0.6 too high, so a large birefringence may be half the real one, and a small one many times too small or of the wrong sign.", "The remaining notes are on the crystal's structure and ground state.", "The magnetic order is undecided, since the lowest states are too close to rank with confidence."]}, "run_times": {"this_property": ["HSE06 single point with band energies (18 atoms, 24 k-points, bands at 8 k-points, spin-polarised): 57 s on 32 vCPUs (Intel Xeon).", "r²SCAN+rVV10 single point with independent-particle optics (18 atoms, 90 k-points, 45-point k-mesh for the optics, 180 bands, k·p interpolation between the k-points, spin-polarised): 38 s on 16 vCPUs (AMD EPYC).", "r²SCAN+rVV10 single point with independent-particle optics (18 atoms, 90 k-points, 1 k-point for the optics, 43 empty bands, spin-polarised): 83 s on 16 vCPUs (Intel Xeon).", "Together these used 63 vCPU-minutes."]}}